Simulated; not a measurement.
{"formula": "Pd5Al2", "space_group": "Ibam", "property": "plasma frequency and Fermi velocity", "method": {"name": "r²SCAN", "program": "The DFT code and BoltzTraP2 26.3.1", "known_error": "In our tests on 28 metals, its plasma frequencies missed the measured ones by 13% in the median and were mostly too high, most of all in the magnets Fe and FeSn, at 1.7 and 2.6 times the measured."}, "notes": ["BoltzTraP2 interpolated the bands from 2921 irreducible k-points. The sums over the Fermi surface are at 300 K, without spin–orbit coupling. The plasma frequency is Drude's, unscreened. All electrons are taken to have one mean free path λ, which isn't calculated. Correlations that make electrons heavier are left out."], "caution": "The crystal's structure or ground state is in some doubt; see the notes after the results.", "values": {"plasma_frequency_eV": 4.56, "rms_fermi_velocity_1e5_m_per_s": 6.13, "resistivity_times_mean_free_path_1e-16_ohm_m2": 15.3, "lowest_plasma_frequency_eV": 4.28, "highest_plasma_frequency_eV": 4.73, "resistivity_times_mean_free_path_along_best_axis_1e-16_ohm_m2": 14.2, "resistivity_times_mean_free_path_along_worst_axis_1e-16_ohm_m2": 17.6}, "structure": {"cell": {"a": 6.183, "b": 12.155, "c": 5.488}, "sites": [["Pd", "4a", 0, 0, 0.25], ["Pd", "8g", 0, 0.2304, 0.25], ["Pd", "8j", 0.1597, 0.4136, 0], ["Al", "8j", 0.2314, 0.6239, 0]], "relaxed_in": "r²SCAN", "starting_structure": "a calculated one from the Alexandria database"}, "ground_state": {"method": "r²SCAN", "program": "dft", "energy_above_hull_meV_per_atom": 36, "magnetic_order": "none"}, "notes_on_the_results": {"notes": ["The plasma frequency is 4.73 eV along b, 4.65 along a and 4.28 along c, with a root mean square of 4.56. On their own k-mesh, these sums have 0.31 states per eV and atom at the Fermi level.", "The resistivity times λ is 14.2 × 10⁻¹⁶ Ω m² along b, 14.6 along a and 17.6 along c, with a harmonic mean of 15.3.", "The remaining notes are on the crystal's structure and ground state.", "The crystal lies 36 meV per atom above another structure of this formula, one built by analogy with a form of Pd₅Ga₂, in space group Pnma."]}, "run_times": {"this_property": ["r²SCAN single point with band energies, 13 runs (14 atoms, 240 k-points): from 14 s (bands at 66 k-points) to 44 s (bands at 320 k-points) on 16 vCPUs, summing to 6.3 min.", "BoltzTraP2, band interpolation and Boltzmann transport, 5 runs (14 atoms, 6 bands): from 4 s (66 irreducible k-points) to 51 s (2,921 irreducible k-points) on 4 vCPUs (AMD EPYC), summing to 76 s.", "Together these used 1.8 vCPU-hours."]}}